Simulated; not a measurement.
{"formula": "CuPdSnS4", "space_group": "Imma", "property": "electric field gradients and quadrupole couplings", "method": {"name": "r²SCAN", "program": "dft", "known_error": "In our tests on 74 crystals, none a known magnet or with a U, 83 quadrupole couplings lay typically 10% from the measured ones, but small ones can be far off, and in four salts with nearly degenerate d orbitals Fe's Mössbauer splittings were mostly 1.6 to 3 times too large."}, "notes": ["The gradients are for atoms at rest. Vzz is the tensor's principal value of largest size. A coupling is the size of eQVzz/h, for the isotope's tabulated quadrupole moment Q (Stone, IAEA, INDC(NDS)-0833, 2021). A site's number counts its element's sites in the structure's order.", "Spin–orbit coupling is left out, which can move the gradients at and beside Sn. In our tests it moved some heavy elements' by next to nothing, and Bi's in Bi₂Se₃ by over half.", "The gradients are those of the magnetic state, whose order, uneven filling of the orbitals or slight distortion can give a site a gradient or an asymmetry that the structure's symmetry forbids. Where it makes a site's atoms differ, the largest is given. An NQR line leaves out the hyperfine field of that order, which would split it."], "caution": "Some of these results are doubtful; see the notes after them.", "values": {"sites": {"Cu": {"Vzz_1e21_V_per_m2": 1.32, "asymmetry": 0.4, "Vzz_axis": "along a", "isotope": "63Cu", "quadrupole_coupling_size_MHz": 7.0, "highest_NQR_line_MHz": 3.59}, "Pd": {"Vzz_1e21_V_per_m2": null}, "Sn": {"Vzz_1e21_V_per_m2": -5.54, "asymmetry": 0.06}, "S1": {"Vzz_1e21_V_per_m2": -0.73, "asymmetry": 0.37, "isotope": "33S", "quadrupole_coupling_size_MHz": 1.22, "highest_NQR_line_MHz": 0.624}, "S2": {"Vzz_1e21_V_per_m2": 2.76, "asymmetry": 0.13, "isotope": "33S", "quadrupole_coupling_size_MHz": 4.63, "highest_NQR_line_MHz": 2.32}}}, "structure": {"cell": {"a": 7.278, "b": 7.322, "c": 10.045}, "sites": [["Cu", "4e", 0, 0.25, 0.6345], ["Pd", "4c", 0.25, 0.25, 0.25], ["Sn", "4a", 0, 0, 0], ["S", "8h", 0, 0.0176, 0.2511], ["S", "8i", 0.2485, 0.25, 0.0092]], "relaxed_in": "r²SCAN", "starting_structure": "a calculated one from the Alexandria database"}, "ground_state": {"method": "r²SCAN", "program": "dft", "energy_above_hull_meV_per_atom": 22, "magnetic_order": "antiferromagnetic", "kind_of_order_is_decided_in_this_method": false}, "notes_on_the_results": {"notes": ["In 10²¹ V/m², Vzz comes out as +3.57 (asymmetry 0.60) at Pd. That isn't given as a value, since it's what is left of large parts that cancel, on which our codes have disagreed.", "By Löwdin's projections, Cu's d orbitals hold 9.71 electrons, and dxy + dx²−y² − (dxz + dyz)/2 − dz² is 0.00, with z along the axis of Vzz. These counts move charge from anions to cations, so they compare only between sites with like neighbours, and to about 0.03 electron. A positive imbalance makes Vzz more positive, but uneven p orbitals, which aren't counted, often outweigh it.", "At Sn, S1 and S2, a coarser mesh of k-points may change the gradient by up to a quarter, or by 0.04 × 10²¹ V/m² where it is small.", "The remaining notes are on the crystal's structure and ground state.", "The magnetic order is undecided, since the lowest states are too close to rank with confidence. Only some starts reach its moments, and DFT often gives such a metal moments that the real one lacks, so this one's may not be real."]}, "run_times": {"this_property": ["r²SCAN single point with electric field gradients, 2 runs (28 atoms, spin-polarised): 98 s (96 k-points) and 2.7 min (196 k-points) on 16 vCPUs (AMD EPYC).", "r²SCAN single point (28 atoms, 192 k-points, spin-polarised): 3.5 min on 16 vCPUs (AMD EPYC).", "Together these used 2.1 vCPU-hours."]}}